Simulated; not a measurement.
{"material": "amorphous SiO₂/largely crystalline HfO₂ with an oxide layer of 75% Nb and 25% Te", "family": "dipole layers between amorphous silica and largely crystalline hafnia", "design": {"dopant": "Te", "codopant": "Nb", "share": 75}, "added_cations_1e14_per_cm2": {"Nb": 5.44, "Te": 1.81}, "method": "Learned potentials made this structure. NEP89 quenched the two films, and PET-MAD relaxed them, and then, with every mass set to 25 u, melted the middle of the stack at 5000 K, held it at 3200 K for 4.5 ps, cooled it to 1400 K in 9 ps and then to 100 K, and relaxed it. r²SCAN at 500 eV (PAW, Γ point, dipole correction) then relaxed it for up to 12 steps, towards 0.12 eV/Å. Atoms tagged 0 stayed where the potentials put them, and those tagged 2 moved as one body. The undoped stacks' and crystalline oxides' values were calculated beforehand in the DFT code, with the same PAW files. A threshold shift is the vacuum step of a blank, which is the same stack with a layer of HfO₂, less this stack's.", "check_against_measurements": "This method missed its check: for six elements, differences between mean shifts were 0.32 V off, where 0.25 was allowed and predicting no change gives 0.44. That supports a large change's direction, and not its size. The other quantities are unchecked. No measured shift was compared for Nb. No measured shift was compared for Te.", "limits": "There is no silicon channel, gate metal or fixed charge, and the layer was put at the interface by hand. The potentials have no explicit long-range electrostatics. PET-MAD's energies favour large dipoles more than r²SCAN's do, so it probably exaggerates differences between layers. The slab's free faces can set its gap. The melt's height is fixed by an assumed volume for each oxide, which the added thickness mostly repeats.", "note": "This is one small glass. Its step scatters from glass to glass by 0.6 to 1.2 V, depending on the layer, so only the mean of many is a prediction. A state's shares are as the DFT code divides it among the atoms, and another division would give other shares.", "zero_of_the_shifts": "The blank only adds HfO₂ to HfO₂, which should shift nothing, yet its vacuum step lies 0.26 ± 0.05 V from that of the stack with no layer, for an unknown cause. So the zero of these shifts is unsure by about that much, and those from the blank were mostly more negative than the measured ones.", "threshold_shift_of_all_cells_V": {"mean": -0.487, "standard_error": 0.064, "cells": 126, "mean_from_the_stack_with_no_layer": -0.21}, "r2SCAN": {"vacuum_step_hafnia_less_silica_eV": -1.619, "slab_gap_eV": 3.015, "highest_filled_state_shares": {"O": 0.87, "Si": 0.01, "Hf": 0.0, "Nb": 0.01, "Te": 0.11}, "lowest_empty_state_shares": {"O": 0.35, "Si": 0.0, "Hf": 0.06, "Nb": 0.59, "Te": 0.0}, "threshold_shift_V": 0.126, "largest_force_left_eV_per_angstrom": 0.052, "dopants": {"Nb": {"effective_coordination_number": 4.57, "oxygen_bond_angstrom": 1.903, "share_of_its_oxygens_on_Si": 0.15, "share_of_its_oxygens_on_Hf": 0.65}, "Te": {"effective_coordination_number": 2.9, "oxygen_bond_angstrom": 1.872, "share_of_its_oxygens_on_Si": 0.17, "share_of_its_oxygens_on_Hf": 0.5}}, "Si_O_Si_bridges": 44, "oxygens_on_one_Si": 8, "O_O_bonds": 0}, "HSE06_on_that_structure": {"vacuum_step_hafnia_less_silica_eV": -1.743, "slab_gap_eV": 3.995}, "structure_from_the_learned_potentials": {"cell_angstrom": [10.5, 10.5, 30.0], "elements": "O Si Si O O Si Si O O Si O O Si O O O O O Si O O O O O O O O O Si O O Si O O O Si Si O O O Si O O O Si O O Si O O Si Si Si O Si O O O O Si O O Si Si Si O Si Si O O O O Hf Hf O Hf Hf O O O Hf Hf O O O O O O O O O O Hf O O O Hf Hf Hf O O O O O O Hf O Hf O O O O O O O O O Hf Hf Hf O O O Hf O O O Hf O O Hf Hf Hf O O Hf O O Hf O O Hf O Hf Nb O O O Te Nb O O O O Nb O O O Nb O O O O O Nb Nb O O Te O O", "tags": "100010111110100100110000101010101110111100001000010111000110101000100110121112112212122212122221121221112221121211222221211111121211212222111122111111111111111111111111111", "positions_angstrom": [[10.422, 0.107, 10.039], [2.773, 7.508, 6.146], [5.548, 6.995, 6.95], [3.584, 1.217, 7.891], [2.668, 2.503, 9.934], [3.217, 6.475, 8.656], [9.142, 5.115, 10.409], [2.234, 0.769, 17.204], [3.361, 0.002, 10.461], [4.064, 9.89, 11.835], [7.658, 2.66, 9.259], [2.497, 7.604, 7.745], [1.993, 0.143, 13.875], [8.548, 8.969, 5.988], [0.393, 4.509, 6.724], [9.814, 8.926, 11.982], [6.854, 7.806, 7.462], [10.115, 5.268, 9.087], [3.694, 1.312, 9.516], [3.924, 8.314, 11.831], [9.142, 8.653, 8.558], [6.147, 5.694, 6.188], [2.276, 0.732, 5.758], [8.913, 0.657, 7.525], [2.09, 1.574, 14.675], [10.33, 0.14, 5.381], [1.11, 0.234, 12.511], [8.212, 4.478, 7.432], [10.26, 10.458, 11.669], [4.796, 1.503, 5.608], [10.147, 8.059, 16.916], [2.027, 4.667, 6.678], [3.028, 6.615, 10.205], [9.295, 1.147, 12.139], [5.227, 1.629, 9.982], [0.05, 9.358, 8.978], [6.552, 3.907, 9.456], [3.466, 10.394, 13.25], [5.641, 10.314, 11.818], [1.461, 7.334, 12.223], [6.69, 4.342, 6.889], [7.545, 0.778, 5.264], [4.416, 7.71, 5.994], [2.776, 3.269, 6.268], [6.364, 0.936, 10.926], [5.593, 3.934, 8.031], [2.401, 5.958, 5.71], [9.656, 5.201, 7.54], [9.346, 6.672, 6.929], [8.727, 3.128, 13.732], [8.824, 0.057, 5.993], [2.834, 1.833, 16.099], [0.123, 7.635, 11.35], [0.683, 8.163, 9.9], [1.202, 10.078, 6.086], [2.55, 5.073, 8.166], [4.798, 6.534, 8.31], [9.566, 6.401, 11.306], [5.422, 4.138, 10.593], [6.364, 1.635, 6.022], [7.585, 5.14, 9.881], [6.475, 1.238, 7.604], [8.543, 2.576, 12.225], [3.366, 1.736, 6.375], [7.773, 1.135, 8.587], [0.888, 9.844, 7.676], [2.984, 7.007, 11.752], [8.456, 7.984, 7.254], [6.737, 3.186, 5.776], [9.605, 5.336, 17.218], [7.466, 0.24, 9.91], [1.851, 8.677, 5.492], [4.529, 3.243, 20.508], [4.565, 2.181, 24.31], [7.402, 2.055, 18.863], [8.027, 2.966, 20.618], [0.934, 8.832, 20.662], [2.814, 1.033, 24.734], [8.086, 4.539, 19.368], [6.7, 5.98, 17.212], [2.812, 10.099, 23.206], [6.317, 10.097, 23.205], [4.713, 1.684, 18.844], [4.564, 3.434, 22.728], [4.649, 6.817, 18.482], [6.316, 8.724, 24.675], [9.815, 8.723, 24.686], [8.075, 8.686, 22.723], [1.127, 9.891, 18.984], [2.812, 6.285, 24.735], [6.306, 9.799, 21.094], [4.564, 0.71, 22.919], [9.812, 4.843, 23.211], [8.064, 5.962, 22.915], [6.315, 1.032, 24.733], [6.212, 1.882, 20.949], [8.159, 8.521, 20.537], [4.564, 7.432, 24.306], [4.623, 8.443, 20.665], [1.056, 8.686, 22.723], [8.067, 3.436, 22.726], [9.738, 9.809, 21.133], [7.79, 9.799, 19.087], [7.557, 8.761, 16.038], [1.063, 0.713, 22.917], [2.811, 4.845, 23.213], [4.563, 5.959, 22.92], [1.002, 3.175, 20.66], [6.139, 4.563, 21.054], [6.316, 3.474, 24.681], [4.416, 1.725, 16.077], [8.066, 0.713, 22.914], [2.849, 9.898, 21.056], [5.075, 4.158, 15.913], [1.063, 3.434, 22.73], [2.81, 8.725, 24.674], [6.314, 6.284, 24.733], [8.066, 2.18, 24.308], [6.314, 4.846, 23.21], [6.438, 5.745, 19.3], [4.565, 8.684, 22.723], [8.186, 7.059, 18.905], [6.293, 7.302, 20.634], [8.439, 7.081, 16.714], [10.029, 7.398, 20.499], [3.581, 2.956, 12.586], [10.035, 4.707, 21.091], [8.066, 7.432, 24.306], [9.81, 2.129, 20.677], [9.81, 3.472, 24.684], [2.982, 0.392, 19.111], [5.764, 2.717, 17.191], [1.061, 7.433, 24.307], [2.866, 4.39, 21.033], [9.811, 6.28, 24.735], [9.814, 10.094, 23.208], [9.814, 1.029, 24.736], [1.062, 5.96, 22.919], [0.721, 9.675, 16.828], [4.687, 9.709, 19.122], [0.227, 4.021, 15.496], [9.771, 5.71, 19.36], [2.814, 3.474, 24.686], [1.063, 2.179, 24.312], [2.758, 7.117, 18.279], [5.197, 4.135, 18.716], [2.614, 1.991, 20.222], [6.205, 4.366, 13.44], [7.79, 0.104, 15.856], [4.907, 5.895, 16.441], [1.078, 6.247, 18.498], [4.952, 6.98, 15.12], [6.499, 0.602, 17.146], [2.349, 3.246, 16.743], [1.119, 4.617, 17.086], [2.548, 8.582, 17.295], [9.227, 3.715, 11.274], [2.809, 5.746, 16.821], [4.853, 4.385, 12.379], [7.622, 3.188, 16.332], [2.739, 7.573, 20.177], [3.782, 5.922, 12.647], [7.012, 2.111, 11.864], [9.518, 0.32, 16.593], [6.385, 0.535, 19.41], [8.807, 4.174, 15.322], [1.351, 9.628, 14.933], [8.388, 5.926, 15.003], [1.85, 2.963, 11.652], [0.605, 3.837, 18.745], [1.549, 4.702, 11.38]]}, "structure_after_r2SCAN": {"cell_angstrom": [10.5, 10.5, 30.0], "elements": "O Si Si O O Si Si O O Si O O Si O O O O O Si O O O O O O O O O Si O O Si O O O Si Si O O O Si O O O Si O O Si O O Si Si Si O Si O O O O Si O O Si Si Si O Si Si O O O O Hf Hf O Hf Hf O O O Hf Hf O O O O O O O O O O Hf O O O Hf Hf Hf O O O O O O Hf O Hf O O O O O O O O O Hf Hf Hf O O O Hf O O O Hf O O Hf Hf Hf O O Hf O O Hf O O Hf O Hf Nb O O O Te Nb O O O O Nb O O O Nb O O O O O Nb Nb O O Te O O", "tags": "100010111110100100110000101010101110111100001000010111000110101000100110121112112212122212122221121221112221121211222221211111121211212222111122111111111111111111111111111", "positions_angstrom": [[10.4, 0.12, 10.011], [2.773, 7.508, 6.146], [5.548, 6.995, 6.95], [3.584, 1.217, 7.891], [2.674, 2.542, 9.936], [3.217, 6.475, 8.656], [9.139, 5.118, 10.403], [2.034, 0.783, 17.125], [3.336, 0.039, 10.465], [4.031, 9.908, 11.832], [7.663, 2.66, 9.251], [2.497, 7.604, 7.745], [1.924, 0.122, 13.835], [8.548, 8.969, 5.988], [0.393, 4.509, 6.724], [9.775, 8.929, 11.952], [6.854, 7.806, 7.462], [10.115, 5.268, 9.087], [3.682, 1.338, 9.513], [3.896, 8.331, 11.801], [9.142, 8.653, 8.558], [6.147, 5.694, 6.188], [2.276, 0.732, 5.758], [8.913, 0.657, 7.525], [1.962, 1.578, 14.594], [10.33, 0.14, 5.381], [1.099, 0.204, 12.44], [8.212, 4.478, 7.432], [10.23, 10.456, 11.633], [4.796, 1.503, 5.608], [9.977, 8.047, 16.808], [2.027, 4.667, 6.678], [3.013, 6.605, 10.203], [9.282, 1.15, 12.119], [5.219, 1.64, 9.961], [0.05, 9.358, 8.978], [6.553, 3.907, 9.451], [3.421, 10.382, 13.258], [5.607, 10.337, 11.819], [1.444, 7.344, 12.226], [6.69, 4.342, 6.889], [7.545, 0.778, 5.264], [4.416, 7.71, 5.994], [2.776, 3.269, 6.268], [6.341, 0.937, 10.907], [5.593, 3.934, 8.031], [2.401, 5.958, 5.71], [9.656, 5.201, 7.54], [9.346, 6.672, 6.929], [8.642, 3.115, 13.701], [8.824, 0.057, 5.993], [2.672, 1.835, 16.034], [0.11, 7.643, 11.344], [0.688, 8.172, 9.902], [1.202, 10.078, 6.086], [2.55, 5.073, 8.166], [4.798, 6.534, 8.31], [9.561, 6.404, 11.298], [5.428, 4.147, 10.59], [6.364, 1.635, 6.022], [7.585, 5.14, 9.88], [6.475, 1.238, 7.604], [8.526, 2.576, 12.192], [3.366, 1.736, 6.375], [7.773, 1.135, 8.587], [0.888, 9.844, 7.676], [2.967, 7.015, 11.744], [8.456, 7.984, 7.254], [6.737, 3.186, 5.776], [9.42, 5.315, 17.123], [7.448, 0.235, 9.904], [1.851, 8.677, 5.492], [4.32, 3.196, 20.401], [4.366, 2.106, 24.203], [7.166, 2.054, 18.769], [7.827, 2.946, 20.503], [0.744, 8.801, 20.554], [2.615, 0.958, 24.627], [7.904, 4.518, 19.255], [6.518, 5.974, 17.122], [2.613, 10.024, 23.1], [6.118, 10.022, 23.098], [4.503, 1.659, 18.77], [4.366, 3.359, 22.621], [4.455, 6.787, 18.407], [6.118, 8.649, 24.568], [9.616, 8.648, 24.579], [7.877, 8.611, 22.616], [0.906, 9.882, 18.884], [2.614, 6.21, 24.628], [6.099, 9.743, 20.995], [4.366, 0.635, 22.812], [9.613, 4.768, 23.104], [7.865, 5.887, 22.808], [6.117, 0.957, 24.626], [6.031, 1.804, 20.872], [7.976, 8.483, 20.427], [4.365, 7.357, 24.2], [4.427, 8.387, 20.552], [0.858, 8.611, 22.616], [7.868, 3.361, 22.619], [9.543, 9.755, 21.032], [7.617, 9.806, 19.016], [7.346, 8.758, 16.009], [0.865, 0.638, 22.811], [2.612, 4.77, 23.106], [4.364, 5.884, 22.813], [0.786, 3.109, 20.548], [5.957, 4.493, 20.944], [6.117, 3.399, 24.574], [4.25, 1.699, 16.021], [7.868, 0.638, 22.808], [2.66, 9.847, 20.944], [4.939, 4.128, 15.804], [0.864, 3.36, 22.624], [2.611, 8.65, 24.568], [6.116, 6.209, 24.627], [7.868, 2.105, 24.202], [6.116, 4.771, 23.103], [6.257, 5.713, 19.197], [4.367, 8.609, 22.616], [8.007, 7.037, 18.81], [6.103, 7.26, 20.534], [8.257, 7.078, 16.611], [9.86, 7.361, 20.377], [3.606, 2.944, 12.568], [9.836, 4.653, 20.982], [7.867, 7.357, 24.199], [9.598, 2.08, 20.559], [9.611, 3.397, 24.578], [2.792, 0.35, 19.005], [5.605, 2.695, 17.115], [0.862, 7.358, 24.201], [2.681, 4.338, 20.926], [9.612, 6.205, 24.629], [9.616, 10.019, 23.102], [9.615, 0.954, 24.629], [0.863, 5.885, 22.813], [0.517, 9.68, 16.748], [4.518, 9.684, 19.026], [0.078, 3.982, 15.427], [9.594, 5.673, 19.252], [2.615, 3.4, 24.579], [0.865, 2.104, 24.206], [2.578, 7.105, 18.168], [5.003, 4.11, 18.609], [2.402, 1.931, 20.132], [6.213, 4.407, 13.417], [7.584, 0.084, 15.763], [4.728, 5.863, 16.328], [0.911, 6.206, 18.396], [4.826, 6.944, 15.014], [6.319, 0.578, 17.061], [2.224, 3.258, 16.682], [0.956, 4.601, 16.99], [2.39, 8.619, 17.253], [9.236, 3.711, 11.257], [2.631, 5.767, 16.688], [4.855, 4.405, 12.367], [7.468, 3.173, 16.261], [2.538, 7.539, 20.072], [3.775, 5.934, 12.631], [6.997, 2.118, 11.825], [9.31, 0.296, 16.491], [6.176, 0.495, 19.341], [8.649, 4.185, 15.269], [1.236, 9.623, 14.879], [8.24, 5.937, 14.915], [1.879, 2.969, 11.66], [0.426, 3.798, 18.64], [1.591, 4.71, 11.433]]}, "run_times": ["melt and quench of 2 cells with the learned potential PET-MAD, 64 runs (171 atoms): 3,088 to 7,959 s each on 4 vCPUs (AMD EPYC, Intel Xeon).", "r²SCAN relaxation, 128 runs (171 atoms): 127 to 1,144 s each on 16 vCPUs (AMD EPYC, Intel Xeon).", "HSE06 single point, 4 runs (171 atoms): 452 to 833 s each on 16 vCPUs (AMD EPYC, Intel Xeon)."]}